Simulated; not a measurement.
{"formula": "BaRu2Al9", "space_group": "P6/mmm", "property": "barrier to an atom's migration", "of": {"atom": "Al", "mechanism": "interstitial", "path": "the easiest"}, "method": {"name": "r²SCAN in a supercell, on paths from nudged elastic bands in the learned potential PET-MAD", "program": "The DFT code, with UPET 0.3.1 and ASE 3.30 for the paths", "known_error": ""}, "notes": ["The barrier is the least energy, above the lowest form of one isolated interstitial, at which the hops that were found join into an endless path. The energy to make the interstitial, its binding to other defects, and zero-point motion are left out.", "The supercell has 72 atoms and repeats every 11.5 Å, with the crystal's lattice held. The interstitial is neutral, since the crystal is a metal.", "The potential's own figures and the hops' lengths come from structures that the learned potential PET-MAD relaxed and DFT didn't. The potential was trained on r²SCAN.", "The limiting hop is that of DFT's path, and needn't be the one that sets the potential's own barrier.", "An element's sites are numbered in the order in which the structure lists them.", "The search follows a limited number of forms and hops, and can miss a lower path.", "Fixed settings of the search for hops, unless a run says otherwise: BFGS relaxes the defect's forms to 0.015 eV/Å or for 150 steps, whichever comes first. Each hop is first relaxed halfway along, in up to 5 of the roomiest ways past the atoms in between. Only hops that may bear on a barrier, and a few more, get a band, by one of those ways. Another way gets one only if its middle lies below that band's top, so a lower way can be missed. A band starts with 5 to 9 images between its ends, and has springs of 1 eV/Å² and the improved tangent. FIRE moves it to 0.3 eV/Å or for 25 steps, and then, with its top image climbing and looser limits for the others, to 0.04 eV/Å or for 80 steps. A band that passes a resting place is split there. A top image that hasn't settled is then moved on its own, by BFGS. A hop is given up if its ends relax to other places, if over 0.12 eV/Å is left on its top image, or if an atom jumps over 2.2 Å between images. In a larger cell BFGS relaxes each form and saddle to 0.01 eV/Å or for 110 steps, with a saddle kept from moving along its unstable mode, or along its band if none is found. It counts as lost there if its fastest atom's distance to one of its 4 nearest neighbours changes by over 0.3 Å. Any band still running 120 minutes into the search is stopped, and so is any relaxation at 180 minutes.", "Fixed settings of the denser bands in PET-MAD: up to 12 hops that still have no saddle, and may decide the easiest path or the barrier that was asked for, get such bands from two starts, and keep the lower. Those have 7 to 35 images between their ends, whatever number the run has set, and springs of 5 eV/Å². FIRE moves them whole for up to 250 steps, and only then do their top images climb, by BFGS. They are given up 220 minutes into the search, and in this potential the search's other two limits on time are 180 minutes longer than usual.", "Fixed settings of DFT's correction of a hop: it takes up to 10 quasi-Newton steps, which start from the potential's force constants and move no atom over 0.2 Å. They end once the next is predicted to change the energy by under 0.02 eV, or 0.06 after the last that is allowed, and that change is added. A saddle whose first forces reach 0.15 eV/Å (rms) is also tested by a step off it, if any step is left."], "caution": "Some of these results are doubtful; see the notes after them.", "values": {"barrier_eV": 1.09, "path_crosses_the_crystal": "along c", "hops_calculated_in_DFT": [{"between": "two like forms of the interstitial", "atoms_move_by_Å": [4.02, 1.22, 1.22], "saddle_above_the_lowest_form_eV": 1.09}, {"between": "two like forms of the interstitial", "atoms_move_in_step": false, "atoms_move_by_Å": [2.53, 2.52, 1.23, 1.22], "saddle_above_the_lowest_form_eV": 1.1}, {"between": "two like forms of the interstitial", "atoms_move_by_Å": [2.85, 1.23, 1.22], "saddle_above_the_lowest_form_eV": 1.38}], "neighbours_of_the_atom_that_moves_farthest": {"at_the_limiting_saddle": "3 Al at 2.41 to 2.45 Å and 2 Ru at 2.57 Å", "nearest_other_atom_there": "Al at 2.95 Å"}, "by_the_learned_potential_alone": {"barrier_without_size_correction_eV": 1.36, "energies_along_the_limiting_hop_without_size_correction_eV": [0.0, 0.64, 1.57, 1.38, 1.25, 1.44, 0.93, 0.3, 0.0], "limiting_hop_bows_by_Å": 0.8}}, "structure": {"cell": {"a": 8.163, "c": 4.018}, "sites": [["Ba", "1a", 0, 0, 0], ["Ru", "2c", "1/3", "2/3", 0], ["Al", "3f", 0.5, 0, 0], ["Al", "6m", 0.2144, 0.4288, 0.5]], "relaxed_in": "r²SCAN", "starting_structure": "a calculated one from the Alexandria database"}, "ground_state": {"method": "r²SCAN", "program": "dft", "energy_above_hull_meV_per_atom": 36, "magnetic_order": "none"}, "notes_on_the_results": {"notes": ["As the potential relaxes it in this supercell, without DFT, the interstitial is a pair of Al atoms 2.45 Å apart, in place of one on a site of Al1.", "The search sought no hop to a further resting place, which the potential alone puts 1.34 eV above the lowest form in the cell of 72 atoms. That is below the potential's own top for the 1.09 eV hop, so a path by way of it might be lower.", "The barrier isn't corrected for the strain between the defect and its periodic copies, which is often worth 0.1 eV. The potential's correction, from a cell of 288 atoms (18.2 Å), wasn't applied, since the potential misses r²SCAN's energy for a form or saddle here by over 0.2 eV. With the larger cell's energies, the potential's own barrier would go from 1.36 to 1.11 eV. No elastic band was run there, and its forms and saddles were only relaxed again, so one of them may have turned into another.", "In the potential, and before any correction for the cell's size, the limiting hop has a resting place on the way, 0.32 eV below the saddle.", "On the potential's interstitial and saddle, r²SCAN found forces of 0.11 eV/Å (rms). Relaxing them in r²SCAN moved atoms by up to 0.15 Å. That took 1 step for the interstitial and 3 steps for the saddle.", "Of 9 candidate hops, the potential has a finished band for 7. The search dropped 1 of the 9 beforehand, for lying over about 5 eV halfway or for sliding to another resting place. With no correction for the cell's size, it has the limiting hop's top at 1.57 eV. The lowest hops that this calculation left to the potential are one in which 4 atoms move together, by 2.52, 2.52, 1.23 and 1.22 Å, with its top at 1.91 eV; one in which 4 atoms move together, by 2.53, 2.52, 1.22 and 1.22 Å, at 1.92 eV. Those with no finished band include one in which 4 atoms move, by 3.63, 3.62, 1.22 and 1.22 Å, whose roughly relaxed middle lies at 3.12 eV.", "The limiting hop has another hump, at 1.44 eV in the potential, which DFT didn't calculate, so the barrier may be higher.", "By the potential alone, on structures that it relaxed and with its size corrections, joining hops into one network in the ab plane takes no more than its own easiest path.", "Joining hops into one network in all three directions takes 1.10 eV, by a calculation that rests partly on structures which only the potential relaxed.", "In the supercell the potential has 1.55 eV for the saddle that limits its own easiest path, and on the same structures, with no atom moved, a second potential, PET-OMat, has 1.13 eV."]}, "run_times": {"this_property": ["The learned potential PET-MAD, relaxations and nudged elastic bands for an interstitial's hops, then single points of the smaller cell in PET-OMat (73 atoms, at least 7 paths, minima and saddles relaxed again with 289 atoms): 84 min on 16 vCPUs (Intel Xeon).", "The learned potential PET-MAD, finite-difference Hessian to precondition DFT's steps, 4 runs (73 atoms): 53 to 62 s each on 4 vCPUs (Intel Xeon), summing to 3.8 min.", "r²SCAN single point, 13 runs (73 atoms, 50 k-points): 35 s to 2.5 min each on 16 vCPUs, summing to 17 min.", "Together these used 27 vCPU-hours."]}}